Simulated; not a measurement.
{"formula": "Bi3CoO7", "space_group": "Ama2", "property": "magnetic ground state among collinear orders", "method": {"name": "r²SCAN+U (U = 2.3 eV on Co)", "program": "dft", "known_error": "On oxides and halides with a U in our tests, it told rightly whether a magnet has a net moment or is an antiferromagnet in 158 of 184, missed measured ordered moments by 0.3 μB on average, and gave an order to 10 of 11 that really have none. Its competing phases and elements may have used one too. Put on one zero, their energies agreed within 0.13 meV per atom in nine of ten, but about one magnetic run in fifty ended in another state."}, "notes": ["The values leave out spin–orbit coupling.", "In a compound of low-spin Fe, Co or Ni without moments, the gap in r²SCAN+U can be too wide as well as too narrow."], "caution": "Some of these results are doubtful; see the notes after them.", "structure": {"cell": {"a": 7.413, "b": 10.132, "c": 7.723}, "sites": [["Bi", "4a", 0, 0, 0], ["Bi", "4b", 0.25, 0.2004, 0.3363], ["Bi", "4b", 0.25, 0.2466, 0.7947], ["Co", "4a", 0, 0, 0.5805], ["O", "4b", 0.25, 0.067, 0.5838], ["O", "4b", 0.25, 0.1338, 0.0168], ["O", "4b", 0.25, 0.3429, 0.555], ["O", "8c", 0.028, 0.3734, 0.2616], ["O", "8c", 0.0433, 0.3724, 0.8919]], "relaxed_in": "r²SCAN+U (U = 2.3 eV on Co)", "starting_structure": "a calculated one from the Alexandria database"}, "values": {"magnetic_order": "none", "kind_of_order_is_decided_in_this_method": true, "net_moment_μB_per_formula_unit": 0.0, "list_of_orders": [{"order": "no moments", "energy_meV_per_magnetic_atom": 0}, {"order": "parallel spins (1.9 to 2.9 μB on Co)", "energy_meV_per_magnetic_atom": 351}]}, "ground_state": {"method": "r²SCAN+U", "program": "dft", "energy_above_hull_meV_per_atom": 86}, "notes_on_the_results": {"notes": ["By their coarse meshes of k-points, the list's energies can be several meV off.", "The crystal's relaxation moved far from the starting structure.", "The crystal's relaxation began in space group C222_1 with 22 atoms in the primitive cell, and didn't keep that symmetry.", "This is the lowest state found from seven collinear starts. The list's distances and energies, per Co, are from rougher runs with fewer k-points, on the structure relaxed from parallel spins. With the two compared states relaxed and with the full k-points, this state lies 75 meV per Co below parallel spins. In the list, the state at +351 is a metal.", "A run that starts from free atoms' orbitals, with high parallel spins, ends instead in a metal with moments of 2.1 μB. That lies 15 meV per atom above the lowest state that a search of the orbitals finds, with both on a starting guess that a learned potential had relaxed and DFT hadn't."]}}